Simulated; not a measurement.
{"formula": "MgAl2O4", "space_group": "Fd-3m", "property": "a dopant's or impurity's charge states, levels and formation energy", "of": {"defect": "interstitial Co"}, "series": ["Guests between the atoms in MgAl2O4 (Fd-3m)", "Co between the atoms in different crystals"], "results": {"r²SCAN": {"method": {"name": "r²SCAN supercell at one k-point, searched from several starting structures in PBEsol, corrected for its size, and set against HSE06's band edges, with the energies of the states that are stable or nearly so from a larger supercell of 182 atoms", "program": "VASP 6.6.1 for the supercells and the alignment of the band edges, and our DFT code for the host's permittivities, gap in HSE06 and competing phases, with our own scripts for the search, the relaxations and the size correction", "known_error": "As it's run here, against 10 measured levels of interstitials (all in Si or Ge), this method was 0.08 eV off on average, or 7% of the gap (18% at worst), where guessing mid-gap is 27% off. Any that it didn't find in the gap (2) count as at its edge. That passed our mark. The tests of the method as it's run here weren't blind: the calculation, and our rules for which values count, were refined after results on those cases had been seen, though nothing was fitted to them. Formation energies were checked only for 8 interstitial 3d metals in Si, and were 0.43 eV (16%) from measured ones on average, and mostly too low.", "formation_energies": "They are VASP's, all lowered by 0.10 eV, which is our DFT code's difference from it on single points at a charge of +2, each with its own elements. That is because VASP's PAW files here are lighter. At a charge of +4 the shifted energy still lies about 0.19 eV above our DFT code's."}, "values": {"host_band_gap_in_HSE06_eV": 7.18, "stable_charges": [4, 3, 2, 1, 0, -1], "transition_levels": [{"charges": "+4/+3", "above_valence_band_eV": 0.34, "below_conduction_band_eV": 6.85}, {"charges": "+3/+2", "above_valence_band_eV": 1.54, "below_conduction_band_eV": 5.64}, {"charges": "+2/+1", "above_valence_band_eV": 3.81, "below_conduction_band_eV": 3.37}, {"charges": "+1/0", "above_valence_band_eV": 6.04, "below_conduction_band_eV": 1.14}, {"charges": "0/-1", "above_valence_band_eV": 6.6, "below_conduction_band_eV": 0.58}], "formation_energy_with_fermi_level_at_valence_band_top_eV": {"+5": -3.66, "+4": -4.36, "+3": -4.02, "+2": -2.48, "+1": 1.33, "0": 7.38, "-1": 13.98}, "formation_energy_with_fermi_level_in_mid_gap_eV": 4.71, "growth_for_these_energies": {"favours_the_defect": "most", "chemical_potentials_from_elements_at_0_K_eV": {"Co": 0.0}, "in_equilibrium_with": ["elemental Co"]}, "unpaired_electrons": {"+4": 1, "+3": 0, "+2": 3, "+1": 2, "0": 1, "-1": 0}, "capture_of_a_carrier": {"charge_before": 1, "captures": "hole", "zero_phonon_line_eV": 3.81, "relaxation_energy_eV": 1.19, "mean_phonon_energy_meV": 84, "huang_rhys_factor": 14.2, "classical_barrier_to_nonradiative_capture_eV": 1.44, "emission_peak_if_radiative_eV": 2.62, "emission_width_at_300_K_eV": 0.78}}, "bader_charges": {"method": "Bader's partition of r²SCAN's density in our DFT code, on VASP's structures and spins, in units of e. They are usually much smaller than formal charges.", "by_the_cell's_charge": {"+3": {"guest": 1.39, "nearest_neighbours": [{"element": "Mg", "count": 1, "mean_charge": 1.74, "in_the_perfect_crystal": 1.75}, {"element": "O", "count": 6, "mean_charge": -1.55, "in_the_perfect_crystal": -1.73}]}, "+2": {"guest": 1.25, "nearest_neighbours": [{"element": "O", "count": 5, "mean_charge": -1.65, "in_the_perfect_crystal": -1.73}]}, "+1": {"guest": 0.67, "nearest_neighbours": [{"element": "Mg", "count": 2, "mean_charge": 1.73, "in_the_perfect_crystal": 1.75}, {"element": "O", "count": 5, "mean_charge": -1.69, "in_the_perfect_crystal": -1.73}]}, "0": {"guest": -0.16, "nearest_neighbours": [{"element": "Al", "count": 1, "mean_charge": 2.45, "in_the_perfect_crystal": 2.59}, {"element": "O", "count": 4, "mean_charge": -1.64, "in_the_perfect_crystal": -1.73}]}, "−1": {"guest": -0.76, "nearest_neighbours": [{"element": "Mg", "count": 2, "mean_charge": 1.72, "in_the_perfect_crystal": 1.75}, {"element": "Al", "count": 1, "mean_charge": 2.43, "in_the_perfect_crystal": 2.59}, {"element": "O", "count": 3, "mean_charge": -1.66, "in_the_perfect_crystal": -1.73}]}}}, "second_code": {"method": "Our DFT code repeated the stable states in r²SCAN as single points on VASP's structures and spins, with its own PAW files and its own energies of the elements. It then searched each for a lower electronic state, with the spin free and the atoms held. The structures, the band edges, any change in a larger supercell and any hydrogen-like estimate are taken from the first calculation, so those aren't checked.", "levels_above_valence_band": {"(+4/+3)": {"VASP_eV": 0.34, "dft_eV": 0.46, "difference_as_percent_of_the_gap": 1.8}, "(+3/+2)": {"VASP_eV": 1.54, "dft_eV": 1.6, "difference_as_percent_of_the_gap": 0.8}, "(+2/+1)": {"VASP_eV": 3.81, "dft_eV": 3.82, "difference_as_percent_of_the_gap": 0.2}, "(+1/0)": {"VASP_eV": 6.04, "dft_eV": 6.08, "difference_as_percent_of_the_gap": 0.5}, "(0/−1)": {"VASP_eV": 6.6, "dft_eV": 6.63, "difference_as_percent_of_the_gap": 0.4}}, "formation_energy_from_the_elements_in_mid_gap": {"VASP_eV": 4.81, "dft_eV": 4.71, "difference_as_percent": -2.2}, "search_by_charge": {"+4": "It found no state more than 0.05 eV lower.", "+3": "It found no state more than 0.05 eV lower.", "+2": "It found no state more than 0.05 eV lower.", "+1": "It found no state more than 0.05 eV lower.", "0": "It found no state more than 0.05 eV lower.", "−1": "It found no state more than 0.05 eV lower."}}, "g0w0": {"method": "Our DFT code ran G₀W₀ from r²SCAN, without spin–orbit coupling, on the host's own cell, with a k-mesh of 3×3×3, and on the defect's closed shells, with the supercell's 84 sites and one k-point. A closed shell's quasiparticle gives the level with the atoms held, and our own code corrects that for the cell's size, taking its charge as a point. VASP's energy of the relaxation that follows is added where an electron leaves, and subtracted where one arrives. A level that takes several electrons at once is the mean of its steps. These levels weren't converged in the cell's size or checked against measurements, and a d or f level can depend strongly on the functional from which G₀W₀ starts.", "host's_gap_eV": 8.76, "levels": {"(+4/+3)": {"r²SCAN's_level_as_percent_of_HSE06's_gap": 5, "G₀W₀'s_level_above_its_valence_band_eV": 0.81, "as_percent_of_its_gap": 9, "steps": [{"from_charge": 3, "to_charge": 4, "G₀W₀'s_level_with_the_atoms_held_eV": -0.31, "change_in_a_larger_supercell_eV": 0.01}]}, "(0/−1)": {"r²SCAN's_level_as_percent_of_HSE06's_gap": 92, "G₀W₀'s_level_above_its_valence_band_eV": 7.68, "as_percent_of_its_gap": 88, "steps": [{"from_charge": -1, "to_charge": 0, "G₀W₀'s_level_with_the_atoms_held_eV": 6.34, "r²SCAN's_relaxation_energy_eV": 1.44, "change_in_a_larger_supercell_eV": -0.1}]}}}}, "HSE06": {"method": {"name": "HSE06 supercell at one k-point, with the atoms relaxed from where r²SCAN left them after a search in PBEsol, and also from where the other hybrid did, and corrected for its size, with r²SCAN's changes of energy in a larger supercell of 182 atoms", "program": "Our DFT code, after the semilocal runs in VASP 6.6.1, with our own scripts for the search, the relaxations and the size correction", "known_error": "As it's run here, against 9 measured levels of interstitials (all in Si or Ge), this method was 0.13 eV off on average, or 12% of the gap (28% at worst), where guessing mid-gap is 26% off. Any that it didn't find in the gap (2) count as at its edge. That missed our pass mark, since it lacked over a fifth of the levels. It gave no value for 1 more. The tests of the method as it's run here weren't blind: the calculation, and our rules for which values count, were refined after results on those cases had been seen, though nothing was fitted to them."}, "values": {"host_band_gap_eV": 7.18, "transition_levels": [{"charges": "+3/+2", "above_valence_band_eV": 0.92, "below_conduction_band_eV": 6.26}, {"charges": "+2/+1", "above_valence_band_eV": 3.9, "below_conduction_band_eV": 3.28}, {"charges": "+1/0", "above_valence_band_eV": 6.34, "below_conduction_band_eV": 0.85}, {"charges": "0/-1", "above_valence_band_eV": 6.72, "below_conduction_band_eV": 0.46}], "capture_of_a_carrier": {"charge_before": 1, "captures": "hole", "zero_phonon_line_eV": 3.9, "relaxation_energy_eV": 1.22, "mean_phonon_energy_meV": 86, "huang_rhys_factor": 14.1, "classical_barrier_to_nonradiative_capture_eV": 1.48, "emission_peak_if_radiative_eV": 2.68, "emission_width_at_300_K_eV": 0.79}}}, "DD-RSH-CAM": {"method": {"name": "DD-RSH-CAM supercell at one k-point, with the atoms relaxed from where r²SCAN left them after a search in PBEsol, and also from where the other hybrid did, and corrected for its size, with r²SCAN's changes of energy in a larger supercell of 182 atoms", "program": "Our DFT code, after the semilocal runs in VASP 6.6.1, with our own scripts for the search, the relaxations and the size correction", "known_error": "As it's run here, against 9 measured levels of interstitials (all in Si or Ge), this method was 0.23 eV off on average, or 20% of the gap (54% at worst), and mostly too high, where guessing mid-gap is 26% off. Any that it didn't find in the gap (2) count as at its edge. That missed our pass mark, since it lacked over a fifth of the levels. It gave no value for 1 more. The tests of the method as it's run here weren't blind: the calculation, and our rules for which values count, were refined after results on those cases had been seen, though nothing was fitted to them."}, "values": {"host_band_gap_eV": 9.23, "stable_charges": [4, 3, 2, 1, 0, -1], "transition_levels": [{"charges": "+4/+3", "above_valence_band_eV": 0.59, "below_conduction_band_eV": 8.64}, {"charges": "+3/+2", "above_valence_band_eV": 1.99, "below_conduction_band_eV": 7.25}, {"charges": "+2/+1", "above_valence_band_eV": 6.36, "below_conduction_band_eV": 2.88}, {"charges": "+1/0", "above_valence_band_eV": 8.72, "below_conduction_band_eV": 0.52}, {"charges": "0/-1", "above_valence_band_eV": 8.92, "below_conduction_band_eV": 0.32}], "capture_of_a_carrier": {"charge_before": 1, "captures": "hole", "zero_phonon_line_eV": 6.36, "relaxation_energy_eV": 1.39, "mean_phonon_energy_meV": 86, "huang_rhys_factor": 16.1, "classical_barrier_to_nonradiative_capture_eV": 4.44, "emission_peak_if_radiative_eV": 4.97, "emission_width_at_300_K_eV": 0.84}}}}, "formation_energy_from_the_elements_in_mid_gap": {"about": "The guest comes from its element at 0 K, and any atom that it replaces returns to its own, so no compound limits their chemical potentials. The Fermi level is in the middle of HSE06's gap, and each method has its own lowest charge there. The elements have r²SCAN's structures and magnetic orders in each method, but for weak moments and moves worth under 0.05 eV, and any change that r²SCAN found in a larger supercell is added in each. Unless it's noted otherwise, the r²SCAN and rev-vdW-DF2 values are VASP's, shifted by our DFT code's difference from it on single points in r²SCAN. The HSE06 value comes from the same code and supercells as its levels, with no dispersion forces. The rev-vdW-DF2 value comes from single points in VASP on r²SCAN's structures and spins, at each charge within 0.5 eV of the lowest in r²SCAN. HSE06's and rev-vdW-DF2's formation energies haven't been checked against measurements. HSE06's value rests on elemental Co, and a hybrid is poorly suited to a magnetic metal.", "r²SCAN": {"program": "VASP, shifted towards our DFT code", "charge": 2, "energy_eV": 4.71}, "HSE06": {"program": "our DFT code", "charge": 2, "energy_eV": 3.79, "by_charge_with_fermi_level_at_valence_band_top_eV": {"+3": -4.31, "+2": -3.39, "+1": 0.51, "0": 6.85, "−1": 13.57}}, "rev-vdW-DF2": {"program": "VASP, shifted towards our DFT code", "charge": 2, "energy_eV": 5.57}, "agreement": {"on_the_sign": "they agree", "spread_eV": 1.78, "spread_as_percent_of_the_mean_size": 38}}, "explaining_quantities": {"about": "These are for the first supercell, and the charges that came out stable, except those whose energy is only an estimate. Each functional relaxes from the last one's structure, and stops once it's predicted to gain under 8 meV more (16 in r²SCAN, after its first step), so distances may be a few hundredths of an Å off its own minimum, or still the last one's. One k-point can split bonds that should be equal, by as much as 6% for a soft centre in a narrow gap, and so a splitting of that size doesn't show a real distortion. A guest's move off its site may be false too. Orbitals are Kohn–Sham ones at the supercell's one k-point, which misses the band edges, and count from that functional's own valence-band top with no correction for the cell's charge, so they aren't transition levels. The nearest atoms needn't all be bonded.", "host_band_edges_on_r²SCAN's_structure_with_the_mean_potentials_aligned": {"r²SCAN": {"valence_band_top_eV": 0.0, "conduction_band_bottom_eV": 6.2}, "HSE06": {"valence_band_top_eV": -0.86, "conduction_band_bottom_eV": 6.32}}, "host_static_permittivity_in_r²SCAN_principal_values": [8.0, 8.0, 8.0], "r²SCAN": {"moments_and_shares": "within VASP's atomic spheres", "by_charge": {"+3": {"nearest_atoms_Å": {"O": [1.9, 1.94, 1.94, 1.95, 1.96, 2.03], "Mg": [2.27]}, "largest_move_of_a_host_atom_Å": 1.31, "the_cell's_moment_μB": 0, "highest_filled_orbital": {"eV": 0.5, "percent_on_the_guest": 68}, "lowest_empty_orbital": {"eV": 2.95, "percent_on_the_guest": 73}}, "+2": {"nearest_atoms_Å": {"O": [1.89, 2.01, 2.02, 2.15, 2.17], "Mg": [2.36]}, "largest_move_of_a_host_atom_Å": 1.36, "the_cell's_moment_μB": 3, "moment_on_the_guest_μB": 2.61, "highest_filled_orbital": {"eV": 1.64, "percent_on_the_guest": 86}, "lowest_empty_orbital": {"eV": 3.2, "percent_on_the_guest": 92}}, "+1": {"nearest_atoms_Å": {"O": [1.98, 2.06, 2.06, 2.25, 2.27, 2.43], "Mg": [2.29, 2.31]}, "largest_move_of_a_host_atom_Å": 1.26, "the_cell's_moment_μB": 2, "moment_on_the_guest_μB": 1.86, "highest_filled_orbital": {"eV": 4.26, "percent_on_the_guest": 95}, "lowest_empty_orbital": {"eV": 6.86, "percent_on_the_guest": 5}}, "0": {"nearest_atoms_Å": {"O": [1.86, 2.01, 2.05, 2.24], "Al": [2.06], "Mg": [2.28]}, "largest_move_of_a_host_atom_Å": 0.59, "the_cell's_moment_μB": 1, "moment_on_the_guest_μB": 1.04, "highest_filled_orbital": {"eV": 4.02, "percent_on_the_guest": 86}, "lowest_empty_orbital": {"eV": 6.2, "percent_on_the_guest": 88}}, "-1": {"nearest_atoms_Å": {"O": [1.91, 1.92, 2.28], "Al": [2.06, 2.34], "Mg": [2.27, 2.33]}, "largest_move_of_a_host_atom_Å": 0.57, "the_cell's_moment_μB": 0, "highest_filled_orbital": {"eV": 5.07, "percent_on_the_guest": 90}, "lowest_empty_orbital": {"eV": 6.99, "percent_on_the_guest": 14}}}}, "HSE06": {"moments_and_shares": "Hirshfeld's and Voronoi's, in our DFT code", "by_charge": {"+3": {"nearest_atoms_Å": {"O": [1.89, 1.92, 1.93, 1.93, 1.94, 2.01], "Mg": [2.27]}, "largest_move_of_a_host_atom_Å": 1.32, "the_cell's_moment_μB": 0, "highest_filled_orbital": {"eV": 0.04, "percent_on_the_guest": 15}, "lowest_empty_orbital": {"eV": 4.7, "percent_on_the_guest": 67}}, "+2": {"nearest_atoms_Å": {"O": [1.89, 2.01, 2.02, 2.14, 2.16]}, "largest_move_of_a_host_atom_Å": 1.37, "the_cell's_moment_μB": 3, "moment_on_the_guest_μB": 2.63, "highest_filled_orbital": {"eV": 0.81, "percent_on_the_guest": 67}, "lowest_empty_orbital": {"eV": 5.49, "percent_on_the_guest": 86}}, "+1": {"nearest_atoms_Å": {"O": [1.97, 2.06, 2.06, 2.25, 2.26, 2.42], "Mg": [2.29, 2.32]}, "largest_move_of_a_host_atom_Å": 1.26, "the_cell's_moment_μB": 2, "moment_on_the_guest_μB": 1.83, "highest_filled_orbital": {"eV": 3.75, "percent_on_the_guest": 87}, "lowest_empty_orbital": {"eV": 7.87, "percent_on_the_guest": 2}}, "0": {"nearest_atoms_Å": {"O": [1.85, 2.01, 2.04, 2.23], "Al": [2.06], "Mg": [2.3]}, "largest_move_of_a_host_atom_Å": 0.59, "the_cell's_moment_μB": 1, "moment_on_the_guest_μB": 1.06, "highest_filled_orbital": {"eV": 3.84, "percent_on_the_guest": 70}, "lowest_empty_orbital": {"eV": 7.71, "percent_on_the_guest": 9}}, "-1": {"nearest_atoms_Å": {"O": [1.89, 1.9, 2.29], "Al": [2.06], "Mg": [2.29, 2.33]}, "largest_move_of_a_host_atom_Å": 0.55, "the_cell's_moment_μB": 0, "highest_filled_orbital": {"eV": 4.88, "percent_on_the_guest": 68}, "lowest_empty_orbital": {"eV": 7.99, "percent_on_the_guest": 5}}}}, "DD-RSH-CAM": {"moments_and_shares": "Hirshfeld's and Voronoi's, in our DFT code", "by_charge": {"+3": {"nearest_atoms_Å": {"O": [1.82, 1.95, 1.96, 2.03, 2.05, 2.17]}, "largest_move_of_a_host_atom_Å": 1.42, "the_cell's_moment_μB": 4, "moment_on_the_guest_μB": 3.38, "highest_filled_orbital": {"eV": -0.07, "percent_on_the_guest": 0}, "lowest_empty_orbital": {"eV": 6.9, "percent_on_the_guest": 81}}, "+2": {"nearest_atoms_Å": {"O": [1.92, 2.02, 2.03, 2.13, 2.14], "Mg": [2.36]}, "largest_move_of_a_host_atom_Å": 1.38, "the_cell's_moment_μB": 3, "moment_on_the_guest_μB": 2.75, "highest_filled_orbital": {"eV": 0.16, "percent_on_the_guest": 25}, "lowest_empty_orbital": {"eV": 9.93, "percent_on_the_guest": 2}}, "+1": {"nearest_atoms_Å": {"O": [1.99, 2.07, 2.07, 2.24, 2.25, 2.41], "Mg": [2.28, 2.32]}, "largest_move_of_a_host_atom_Å": 1.25, "the_cell's_moment_μB": 2, "moment_on_the_guest_μB": 1.89, "highest_filled_orbital": {"eV": 3.54, "percent_on_the_guest": 84}, "lowest_empty_orbital": {"eV": 10.0, "percent_on_the_guest": 2}}, "0": {"nearest_atoms_Å": {"O": [1.91, 2.05, 2.07, 2.18], "Al": [2.13, 2.39], "Mg": [2.31]}, "largest_move_of_a_host_atom_Å": 0.64, "the_cell's_moment_μB": 1, "moment_on_the_guest_μB": 1.49, "highest_filled_orbital": {"eV": 4.83, "percent_on_the_guest": 34}, "lowest_empty_orbital": {"eV": 9.64, "percent_on_the_guest": 9}}, "-1": {"nearest_atoms_Å": {"O": [1.99, 2.01, 2.19, 2.36], "Al": [2.14, 2.42], "Mg": [2.32, 2.39]}, "largest_move_of_a_host_atom_Å": 0.69, "the_cell's_moment_μB": 0, "moment_on_the_guest_μB": 0.07, "highest_filled_orbital": {"eV": 5.97, "percent_on_the_guest": 32}, "lowest_empty_orbital": {"eV": 10.11, "percent_on_the_guest": 3}}}}}, "structure": {"host": {"relaxed_in": "r²SCAN", "relaxed_by": "our DFT code", "origin_choice": 2, "cell": {"a": 8.085}, "sites": [["Mg", "8a", 0.125, 0.125, 0.125], ["Al", "16d", 0.5, 0.5, 0.5], ["O", "32e", 0.2636, 0.2636, 0.2636]], "starting_structure": "a measured one from the Crystallography Open Database"}, "defect_in_r²SCAN": {"supercell_vectors_Å": [[-8.085, -4.042, 4.042], [-4.042, 4.042, 8.085], [-4.042, 8.085, -4.042]], "the_16_nearest_atoms_from_the_guest_by_charge_Å": {"+4": [["O", -1.87, 0.1, 0.11], ["O", 1.87, -0.1, -0.11], ["O", -0.07, -0.1, 1.91], ["O", 0.07, 0.1, -1.91], ["O", 0.11, -1.92, 0.1], ["O", -0.11, 1.92, -0.1], ["Mg", 0.44, 1.8, 1.79], ["Mg", -0.44, -1.8, -1.79], ["Al", -2.04, -0.07, 2.01], ["Al", 2.04, 0.07, -2.01], ["Al", -2.06, 2.03, -0.03], ["Al", 2.06, -2.03, 0.03], ["Al", 0.02, -2.06, 2.04], ["Al", -0.02, 2.06, -2.04], ["O", -2.07, 1.88, 1.92], ["O", 2.07, -1.88, -1.92]], "+3": [["O", 1.89, -0.18, -0.19], ["O", -0.21, -0.15, 1.92], ["O", -0.25, 1.92, -0.16], ["O", -0.05, 0.02, -1.95], ["O", -0.02, -1.96, 0.03], ["O", -2.03, 0.01, 0.03], ["Mg", -1.35, -1.31, -1.27], ["Mg", 0.25, 1.75, 1.74], ["Al", 1.88, -0.06, -2.08], ["Al", 1.92, -2.1, -0.08], ["Al", -0.12, -2.11, 1.96], ["Al", -0.16, 1.96, -2.12], ["Al", -2.19, -0.11, 1.96], ["Al", -2.21, 1.95, -0.11], ["O", 1.73, 1.84, -2.22], ["O", 1.76, -2.22, 1.82]], "+2": [["O", 1.85, -0.27, -0.27], ["O", -0.42, -0.21, 1.95], ["O", -0.46, 1.96, -0.21], ["O", -0.25, -0.03, -2.14], ["O", -0.21, -2.16, -0.05], ["Mg", -1.52, -1.28, -1.26], ["O", -2.41, -0.04, -0.02], ["Mg", 0.02, 1.72, 1.72], ["Al", 1.73, -0.12, -2.16], ["Al", 1.76, -2.19, -0.15], ["Al", -0.32, -2.18, 1.9], ["Al", -0.35, 1.92, -2.17], ["Al", -2.4, -0.17, 1.91], ["Al", -2.41, 1.9, -0.16], ["O", 1.55, 1.79, -2.25], ["O", 1.58, -2.27, 1.76]], "+1": [["O", 1.92, -0.32, -0.31], ["O", -0.42, -0.27, 2.0], ["O", -0.45, 2.0, -0.26], ["O", -0.22, -0.05, -2.24], ["O", -0.18, -2.26, -0.06], ["Mg", -1.43, -1.28, -1.25], ["Mg", 0.1, 1.63, 1.63], ["O", -2.43, -0.06, -0.04], ["Al", 1.75, -0.15, -2.16], ["Al", 1.78, -2.19, -0.17], ["Al", -0.28, -2.2, 1.87], ["Al", -0.32, 1.88, -2.18], ["Al", -2.37, 1.88, -0.18], ["Al", -2.35, -0.2, 1.89], ["O", 1.59, 1.77, -2.27], ["O", 1.61, -2.3, 1.74]], "0": [["O", 1.36, 0.94, -0.85], ["O", -1.34, -1.45, -0.4], ["O", -1.33, 0.49, 1.48], ["Al", -1.47, 1.07, -0.98], ["O", 0.87, -1.42, 1.5], ["Mg", 2.21, -0.36, 0.45], ["Al", -1.28, -1.4, 1.48], ["Mg", -0.07, -2.24, -1.63], ["Mg", -0.07, 1.7, 2.32], ["Al", 1.0, 0.75, -2.7], ["Al", 1.01, 2.77, -0.66], ["O", -0.98, 0.96, -2.71], ["O", -0.97, 2.79, -0.86], ["O", 1.05, -1.15, -2.81], ["O", -3.13, 0.64, -0.56], ["O", 1.05, 2.88, 1.24]], "-1": [["O", -1.42, -1.26, -0.1], ["O", 1.27, 1.36, -0.48], ["Al", -1.42, 1.37, -0.57], ["Mg", 2.16, 0.08, 0.71], ["O", 0.93, -1.03, 1.81], ["Mg", -0.07, -1.85, -1.4], ["Al", -1.28, -0.91, 1.73], ["O", -1.43, 1.03, 1.68], ["Al", 0.89, 1.05, -2.31], ["O", 1.07, -0.84, -2.62], ["O", -1.07, 1.41, -2.43], ["O", 1.04, -3.01, -0.27], ["O", 3.11, -1.0, -0.54], ["O", -1.0, 3.12, -0.51], ["Mg", -0.1, 2.09, 2.58], ["O", -3.16, 1.01, -0.29]]}}}, "notes": {"on all the methods": ["Charges from +5 to −1 were calculated, in a supercell of 84 atoms whose images lie 9.9 Å apart. There, at one mean-value k-point, away from Γ, VASP relaxed 135 defect structures with PBEsol, and then, with r²SCAN, the best at each charge that the defect held. A relaxation stops, often at its first step in the second functional, once it is predicted to gain under 4 meV more in the first or 8 meV in the second (16 after its first step), and that gain is counted. One that runs out of steps may have up to 50 meV left. The size correction (after Kumagai and Oba) uses a static permittivity of 8.0. Of the structures in PBEsol, 72 began from random places, at charges of +4, +3, +2, +1, 0 and −1. Where PBEsol left other forms near the best there, the lowest few were relaxed in r²SCAN too. Last, 16 in PBEsol began from the best structure of a nearby charge. That stage found no clearly lower state that is counted. Since the first supercell's size can decide between close structures, one more of them, at a charge of +4, was relaxed in r²SCAN in a larger one too. No clearly lower state came of that.", "Only its likeliest places and some random ones were calculated, so a lower one may have been missed.", "A guest that takes a host atom's site, and leaves that atom between the others, can count as this defect too, but the search often misses such forms. The values aren't compared with those of the two as separate defects, which may cost less.", "Only the nearest neighbours are listed, so longer bonds may be left out.", "Every value leaves out spin–orbit coupling, which in r²SCAN hardly changes the host's gap.", "The host was relaxed with its symmetry kept. On a coarser k-mesh that both codes took, VASP's gap with the supercell's PAW files differs from our DFT code's in HSE06 by −0.018 eV (−0.3%), and in DD-RSH-CAM by −0.079 eV (−0.9%). The conduction-band bottom is set by our DFT code's gap, so depths below it from VASP's cells would change by as much against VASP's own.", "DD-RSH-CAM's share of exact exchange comes from the electronic permittivity in r²SCAN, and wasn't made self-consistent. Fitted to the screening in the random-phase approximation on r²SCAN's bands, its inverse range is 1.50 Å⁻¹.", "The search can still miss a lower structure. In 91 settled defects of a random sample, twelve further random starting structures at each charge that they held lowered the least energy at some Fermi level by over 0.1 eV in 11, in r²SCAN's first supercell. The median of those falls was 0.4 eV (17% of the gap), and the largest 1.9 eV. Counting unstable charges too, 27 of 424 states fell by over 0.1 eV. This record's values include no such further random structures.", "To scale any error here, 0.1 eV is 1.4% of this crystal's gap in HSE06. The tests and other runs of ours that the methods' notes cite mostly used earlier builds of the programs."], "on r²SCAN": ["Aligned by the mean electrostatic potential, HSE06's valence-band top lies 0.86 eV below r²SCAN's, and its conduction-band bottom 0.11 eV above r²SCAN's, whose gap is 6.20 eV with the supercell's settings. Unless it is said below, a deep level stays put while those edges move, so its depth changes by that edge's shift.", "With r²SCAN, VASP also relaxed the states that are stable or nearly so in a larger supercell, of 182 atoms whose images lie 12.8 Å apart, and corrected them likewise. That changed their energies by +0.26 eV at +4, +0.27 eV at +3, +0.10 eV at +2, +0.04 eV at +1, −0.04 eV at 0 and −0.14 eV at −1. The results include those changes, while the structures and the relaxation that follows a capture are the first cell's. Any other charge takes the change of the nearest one that was repeated. Counting from the valence-band top, the first cell alone gave (+4/+3) at 0.32 eV; (+3/+2) at 1.71 eV; (+2/+1) at 3.87 eV; (+1/0) at 6.13 eV; (0/−1) at 6.70 eV. A still larger cell might move (+3/+2) and the formation energy by up to as much again, either way.", "At a charge of +3, it has 6 O at 1.90 to 2.03 Å and 1 Mg at 2.27 Å, and one Mg atom has moved 1.3 Å away from it. At a charge of +2, with three unpaired electrons and 88% of the atoms' spin on one Co, it has 5 O at 1.89 to 2.17 Å, and one Mg atom has moved 1.4 Å away from it. At a charge of +1, with two unpaired electrons and 93% of the atoms' spin on one Co, it has 5 O at 1.98 to 2.27 Å and 2 Mg at 2.30 Å, and one Mg atom has moved 1.3 Å away from it. At a charge of 0, with one unpaired electron and 90% of the atoms' spin on one Co, it has 4 O at 1.86 to 2.24 Å and 1 Al at 2.06 Å.", "At a charge of +1 the defect can capture a hole from the valence-band top, which frees 3.81 eV. The atoms then move, by 1.2 amu^½ Å in mass-weighted distance, and give 1.19 eV to phonons, so the emission peaks at 2.62 eV. Of that relaxation, 0.49 eV is the correction for the cell's size, mostly for the ions' polarisation beyond it. The motion and its forces are only those within the cell. By the forces that set off that motion, the phonons' mean energy is 84 meV, and so the Huang–Rhys factor is 14. That makes the band 0.75 eV wide at half its height in the cold, and 0.78 eV at 300 K. The two states' parabolas cross 1.4 eV up, which is the classical barrier to capture without light. Any error in HSE06's gap passes into these energies. Stiff modes rule the phonons' mean energy, so the Huang–Rhys factor is a lower bound. This isn't the light of a transition within Co's own d or f shells, which wasn't calculated. The hole is taken from its band's edge, though by this method it first traps itself in this crystal, by 0.67 eV, which would lower the zero-phonon line by as much. In our tests of an earlier version of this method in GaN, emission peaks were 0.15 to 0.9 eV too low, or 4 to 26% of its gap.", "Where Co has a partly filled d or f shell, its levels are less sure, since r²SCAN misplaces such a shell.", "With the Fermi level less than 1.34 eV above the valence-band top its energy is below zero, so it would form until it had pushed the Fermi level back.", "At a charge of +5, where it isn't stable, the last carriers may be the band's own, which only so small a cell holds near the defect. The size correction reaches 5.6 eV in the first supercell, so the energy at a charge of +5, +4 and +3 is less sure. The level (+4/+3) lies inside r²SCAN's own valence band, and would leave the gap if it moved with that edge to HSE06's. By this method, the last hole at a charge of +4 is bound hardly more deeply, if at all, than one that traps itself in the perfect crystal, which gains 0.67 eV with its self-interaction avoided. So it may belong or pass to the host, and that charge may not be stable. Its structure at a charge of −1 isn't described here, and may differ by bonds that are broken or made. HSE06 often makes so wide a gap too narrow, by a few tenths of an eV or, in the widest, by over 2 eV, so levels may lie further from one edge or both than is given, and one just inside the true gap may be missed. The edges' error also passes into the formation energies of charged states, and of those with a shallow or localised carrier.", "The chemical potentials rest on energies at 0 K in r²SCAN, by our DFT code, of the elements, the host and any competing phases, each relaxed within its symmetry and searched for lower magnetic states in small cells. Those phases were picked from lists of known and predicted crystals by earlier calculations and learned potentials' estimates, so one may have been missed. Unmeasured cells that seem to be only the host with a little of the guest weren't counted."], "on HSE06": ["Our DFT code then relaxed the perfect cell and eleven of the defect's structures in HSE06, on the same lattice. The perfect cell's atoms hardly moved. The valence-band top and the gap of 7.18 eV are HSE06's by our DFT code for the crystal's own cell, whose atoms were relaxed likewise, but on a k-mesh and with its symmetry kept. That hardly changed the gap.", "At each structure's end our DFT code searched for a lower electronic state, with the net spin free. The atoms were held in that search, so it can miss a state that is lower only once they have moved. For the states that count it found none more than 0.03 eV lower.", "At a charge of +5 the defect was also relaxed from the structure and spin that it has in DD-RSH-CAM, which gave no clearly lower state that it holds tightly. At a charge of +4 the defect was also relaxed from the structure and spin that it has in DD-RSH-CAM, which gave no clearly lower state that it holds tightly. At a charge of +3 the defect was also relaxed from the structure and spin that it has in DD-RSH-CAM, which gave no clearly lower state that it holds tightly. At a charge of −1 the defect was also relaxed from the structure and spin that it has in DD-RSH-CAM, which gave no clearly lower state that it holds tightly.", "With r²SCAN, VASP also relaxed the states that are stable or nearly so in a larger supercell, of 182 atoms whose images lie 12.8 Å apart, and corrected them likewise. That changed their energies by +0.26 eV at +4, +0.27 eV at +3, +0.10 eV at +2, +0.04 eV at +1, −0.04 eV at 0 and −0.14 eV at −1. HSE06 wasn't run in that cell, and its energies at those charges are given the same changes. A still larger cell might move a level by up to as much again, either way. Any other charge takes the change of the nearest one that was repeated.", "As the Fermi level rises through the gap, the defect's charge goes from +3 to +2, then +1, then 0, then −1. (+3/+2) lies 0.92 eV above the valence-band top and 6.26 eV below the conduction-band bottom. (+2/+1) lies 3.90 eV above the valence-band top and 3.28 eV below the conduction-band bottom. (+1/0) lies 6.34 eV above the valence-band top and 0.85 eV below the conduction-band bottom. (0/−1) lies 6.72 eV above the valence-band top and 0.46 eV below the conduction-band bottom.", "Counting from the valence-band top, the study from r²SCAN's energies, in the same gap, has (+4/+3) at 0.34 eV; (+3/+2) at 1.54 eV; (+2/+1) at 3.81 eV; (+1/0) at 6.04 eV; (0/−1) at 6.60 eV.", "At a charge of +3, it has 6 O at 1.89 to 2.01 Å and 1 Mg at 2.27 Å, and one Mg atom has moved 1.3 Å away from it. At a charge of +2, with three unpaired electrons and 88% of the atoms' spin on one Co, it has 5 O at 1.89 to 2.16 Å, and one Mg atom has moved 1.4 Å away from it. At a charge of +1, with two unpaired electrons and 91% of the atoms' spin on one Co, it has 5 O at 1.97 to 2.26 Å and 2 Mg at 2.29 to 2.32 Å, and one Mg atom has moved 1.3 Å away from it. At a charge of −1, it has 3 O at 1.89 to 2.29 Å, 1 Al at 2.06 Å and 1 Mg at 2.29 Å.", "The defect's own relaxation in HSE06 gained 0.08 eV at +5, 0.05 eV at +4, 0.02 eV at +3, 0.01 eV at +2, 0.00 eV at +1, 0.01 eV at 0 and 0.07 eV at −1.", "At a charge of +1 the defect can capture a hole from the valence-band top, which frees 3.90 eV. The atoms then move, by 1.2 amu^½ Å in mass-weighted distance, and give 1.22 eV to phonons, so the emission peaks at 2.68 eV. Of that relaxation, 0.47 eV is the correction for the cell's size, mostly for the ions' polarisation beyond it. The motion and its forces are only those within the cell. By the forces that set off that motion, the phonons' mean energy is 86 meV, and so the Huang–Rhys factor is 14. That makes the band 0.76 eV wide at half its height in the cold, and 0.79 eV at 300 K. The two states' parabolas cross 1.5 eV up, which is the classical barrier to capture without light. Any error in HSE06's gap passes into these energies. Stiff modes rule the phonons' mean energy, so the Huang–Rhys factor is a lower bound. This isn't the light of a transition within Co's own d or f shells, which wasn't calculated. This hybrid's light, as it's calculated here, wasn't checked against measurement.", "Where Co has a partly filled d or f shell, its levels are less sure, since its starting structures and spins come from semilocal functionals, and a hybrid too can misplace such a shell.", "HSE06 often makes so wide a gap too narrow, by a few tenths of an eV or, in the widest, by over 2 eV, so levels may lie further from one edge or both than is given, and one just inside the true gap may be missed."], "on DD-RSH-CAM": ["Our DFT code then relaxed the perfect cell and ten of the defect's structures in DD-RSH-CAM, on the same lattice. The perfect cell's atoms moved by up to 0.01 Å, which gained 0.05 eV, and the defect's structures were given the same moves beforehand. The valence-band top and the gap of 9.24 eV are DD-RSH-CAM's by our DFT code for the crystal's own cell, whose atoms were relaxed likewise, but on a k-mesh and with its symmetry kept. That narrowed the gap by 0.02 eV. DD-RSH-CAM's share of exact exchange falls from 100% at short range to 34% at long range, which is the inverse of the crystal's electronic permittivity, and is half way between at 0.3 Å.", "At each structure's end our DFT code searched for a lower electronic state, with the net spin free. The atoms were held in that search, so it can miss a state that is lower only once they have moved. At a charge of +5 the state that counts is that search's, with six unpaired electrons, and lies 0.11 eV below the state with two unpaired electrons from which the search began, which is part of its gain on relaxing. At a charge of +3 the state that counts is that search's, with four unpaired electrons, and lies 1.27 eV below the state with no net spin from which the search began, which is part of its gain on relaxing. At a charge of −1 the state that counts is that search's, with opposed moments and no net spin, and lies 0.16 eV below the state with no net spin from which the search began, which is part of its gain on relaxing.", "At a charge of +4 the defect was also relaxed from the structure and spin that it has in HSE06, which gave no clearly lower state that it holds tightly. At a charge of +3 the defect was also relaxed from the structure and spin that it has in HSE06, which gave no clearly lower state that it holds tightly. At a charge of −1 the defect was also relaxed from the structure and spin that it has in HSE06, which gave no clearly lower state that it holds tightly.", "With r²SCAN, VASP also relaxed the states that are stable or nearly so in a larger supercell, of 182 atoms whose images lie 12.8 Å apart, and corrected them likewise. That changed their energies by +0.26 eV at +4, +0.27 eV at +3, +0.10 eV at +2, +0.04 eV at +1, −0.04 eV at 0 and −0.14 eV at −1. DD-RSH-CAM wasn't run in that cell, and its energies at those charges are given the same changes. A still larger cell might move a level by up to as much again, either way. Any other charge takes the change of the nearest one that was repeated.", "Counting from the valence-band top, the study from r²SCAN's energies, in HSE06's gap of 7.2 eV, has (+4/+3) at 0.34 eV; (+3/+2) at 1.54 eV; (+2/+1) at 3.81 eV; (+1/0) at 6.04 eV; (0/−1) at 6.60 eV. That puts (+4/+3) 6.85 eV, (+3/+2) 5.64 eV, (+2/+1) 3.37 eV, (+1/0) 1.14 eV and (0/−1) 0.58 eV below HSE06's conduction-band bottom.", "At a charge of +3, with four unpaired electrons and 84% of the atoms' spin on one Co, it has 6 O at 1.82 to 2.17 Å, and one Mg atom has moved 1.4 Å away from it. At a charge of +2, with three unpaired electrons and 92% of the atoms' spin on one Co, it has 5 O at 1.92 to 2.14 Å, and one Mg atom has moved 1.4 Å away from it.", "At a charge of +1 the defect can capture a hole from the valence-band top, which frees 6.36 eV. The atoms then move, by 1.3 amu^½ Å in mass-weighted distance, and give 1.39 eV to phonons, so the emission peaks at 4.97 eV. Of that relaxation, 0.54 eV is the correction for the cell's size, mostly for the ions' polarisation beyond it. The motion and its forces are only those within the cell. By the forces that set off that motion, the phonons' mean energy is 86 meV, and so the Huang–Rhys factor is 16. That makes the band 0.81 eV wide at half its height in the cold, and 0.84 eV at 300 K. The two states' parabolas cross 4.4 eV up, which is the classical barrier to capture without light. Any error in DD-RSH-CAM's gap passes into these energies. Stiff modes rule the phonons' mean energy, so the Huang–Rhys factor is a lower bound. This isn't the light of a transition within Co's own d or f shells, which wasn't calculated. This hybrid's light, as it's calculated here, wasn't checked against measurement.", "Where Co has a partly filled d or f shell, its levels are less sure, since its starting structures and spins come from semilocal functionals, and a hybrid too can misplace such a shell.", "The charge 0 is stable by only 0.10 eV, which is within this method's error, so it may not be stable at all. In the study in r²SCAN, the last hole at a charge of +4 is bound hardly more deeply, if at all, than one that traps itself in the perfect crystal, which gains 0.67 eV with its self-interaction avoided. So it may belong or pass to the host, and that charge may not be stable. In our tests on oxides of Zn, Cd or main-group metals, DD-RSH-CAM's gap was usually wider than the measured one, in nine of them by 0.7 eV on average. So this gap may be too wide, and levels may lie nearer one edge or both than is given.", "The search can miss holes that are trapped on separate anions, and the hybrid was given a further start for them only where its notes say so, on one choice of atoms. So a state with several holes may lie lower than any here, by some tenths of an eV or more, which would move or add levels on the valence band's side."]}, "run_times": ["HSE06 single point, with a search for lower states, in our DFT code, 2 runs (84 to 85 atoms): 163 to 323 s each on 8 vCPUs (AMD EPYC).", "HSE06 relaxation, with a search for lower states, in our DFT code, 12 runs (84 to 85 atoms): 75 to 2,769 s each on 8 vCPUs (AMD EPYC, Intel Xeon).", "HSE06 band edges of the host in our DFT code (14 atoms): 12 s on 16 vCPUs (AMD EPYC).", "HSE06 relaxation of the host's own cell in our DFT code (14 atoms): 20 s on 8 vCPUs (AMD EPYC).", "HSE06 band edges of the host in our DFT code (14 atoms): 80 s on 8 vCPUs (Intel Xeon).", "DD-RSH-CAM single point, with a search for lower states, in our DFT code, 2 runs (84 to 85 atoms): 335 to 1,218 s each on 8 vCPUs (AMD EPYC).", "DD-RSH-CAM relaxation, with a search for lower states, in our DFT code, 11 runs (84 to 85 atoms): 305 to 24,307 s each on 8 vCPUs (AMD EPYC, Intel Xeon).", "DD-RSH-CAM band edges of the host in our DFT code (14 atoms): 18 s on 16 vCPUs (AMD EPYC).", "DD-RSH-CAM relaxation of the host's own cell in our DFT code (14 atoms): 108 s on 8 vCPUs (Intel Xeon).", "DD-RSH-CAM band edges of the host in our DFT code (14 atoms): 52 s on 8 vCPUs (AMD EPYC).", "HSE06 single point of a reference in our DFT code (2 atoms): 372 s on 8 vCPUs (AMD EPYC).", "r²SCAN single point, with a search for lower states, in our DFT code, 7 runs (84 to 85 atoms): 34 to 239 s each on 8 vCPUs (AMD EPYC, Intel Xeon).", "r²SCAN single point of a reference in our DFT code (2 atoms): 17 s on 8 vCPUs (AMD EPYC).", "G₀W₀ of the host in our DFT code (14 atoms): 7 s on 16 vCPUs (AMD EPYC).", "G₀W₀ of a doped supercell in our DFT code, 2 runs (85 atoms): 48 to 50 s each on 16 vCPUs (AMD EPYC)."]}